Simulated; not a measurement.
{"formula": "CH6Cl3HgN", "space_group": "P3_2", "property": "relaxed structure and formation energy", "method": {"name": "r²SCAN+rVV10", "program": "dft", "known_error": "On molecular and organic crystals with hydrogen in our tests, none with a Hubbard U, it put 14 formation energies 0.1 eV per atom below their measured enthalpies, and made volumes 5% too small, on average. Its competing phases and elements may have used any of our builds. Put on one zero, their energies agreed within 0.13 meV per atom in nine of ten, but about one magnetic run in fifty ended in another state."}, "notes": ["The values with spin–orbit coupling rest on a further run, with no atom moved. All the others leave it out.", "The hull is built from a list of measured and predicted phases of these elements, in the same method. Most of those were relaxed by a learned potential and then loosely by DFT, which in a few left the potential's cell as it was.", "The formation energy leaves out zero-point energy, which matters with so much hydrogen, and in our tests those of compounds rich in N–H bonds lay 0.06 to 0.19 eV per atom below their measured enthalpies.", "The groups are judged by their atoms' distances, and leave out bonds to metals.", "A label such as H1 counts that element's sites, in the structure's order.", "Our list of phases has no other structure of this formula, so none was compared.", "The gap in r²SCAN+rVV10 is typically 20 to 30% too narrow, by our tests."], "values": {"formation_energy_eV_per_atom": -0.581, "energy_above_hull_meV_per_atom": 37, "cohesive_energy_eV_per_atom": 3.18, "band_gap_eV": 2.43, "gap_is_direct": false, "least_direct_gap_eV": 2.6, "density_g_per_cm3": 3.39, "volume_Å3_per_atom": 13.83, "magnetic_order": "none", "formation_energy_with_spin_orbit_eV_per_atom": -0.58, "band_gap_with_spin_orbit_eV": 2.41, "least_direct_gap_with_spin_orbit_eV": 2.58, "covalent_groups_of_non_metals_per_formula_unit": {"CH6N": 1}, "dimensions_of_bonding": 1, "is_polar": true, "nearest_neighbours_Å": {"N–H": 1.02, "H–C": 1.09, "H–Cl": 2.2, "Hg–Cl": 2.37}, "neighbours": {"N": "3 H (1 at 1.02 and 2 at 1.03 Å) and 1 C at 1.48 Å", "H1": "1 N at 1.03 Å, facing 1 Cl at 2.20 Å (N–H···Cl 166°)", "H2, H4 and H5": "1 C at 1.09 Å", "H3 and H6": "1 N at 1.02 to 1.03 Å, facing 1 Cl at 2.35 to 2.46 Å (N–H···Cl 133 to 156°)", "Hg": "5 Cl (2 at 2.37 to 2.39 and 3 at 2.74 to 3.11 Å, the nearest two 160° apart) [1 more Cl at 3.28 Å]", "C": "3 H at 1.09 Å and 1 N at 1.48 Å", "Cl1": "1 H at 2.20 Å (bonded to another atom) and 2 Hg at 2.74 and 2.80 Å (Hg–Cl–Hg 160°)", "Cl2": "1 Hg at 2.37 Å", "Cl3": "1 H at 2.35 Å (bonded to another atom) and 2 Hg at 2.39 and 3.11 Å (Hg–Cl–Hg 161°)"}, "lowest_mixture_of_other_formulas": [{"formula": "NH4Cl", "space_group": "P-43m", "share_of_atoms": 0.5, "formation_energy_eV_per_atom": -0.706, "structure_is_from": "the Materials Project"}, {"formula": "HgCl2", "space_group": "Pnma", "share_of_atoms": 0.25, "formation_energy_eV_per_atom": -0.845, "structure_is_from": "the Materials Project"}, {"formula": "CH4", "space_group": "I-43m", "share_of_atoms": 0.208, "formation_energy_eV_per_atom": -0.258, "structure_is_from": "the Materials Project"}, {"formula": "C", "share_of_atoms": 0.042}], "energy_above_that_mixture_meV_per_atom": 37}, "structure": {"cell": {"a": 7.714, "c": 9.664}, "sites": [["N", "3a", 0.0167, 0.4004, 0], ["H", "3a", 0.0408, 0.5336, 0.0423], ["H", "3a", 0.1248, 0.3053, 0.1656], ["H", "3a", 0.1354, 0.4292, 0.9375], ["H", "3a", 0.1622, 0.0522, 0.3903], ["H", "3a", 0.3651, 0.1334, 0.5094], ["H", "3a", 0.4549, 0.1056, 0.2693], ["Hg", "3a", 0.3353, 0.0111, 0.9039], ["C", "3a", 0.2641, 0.0135, 0.4409], ["Cl", "3a", 0.0331, 0.8057, 0.1007], ["Cl", "3a", 0.2417, 0.7355, 0.753], ["Cl", "3a", 0.5324, 0.2813, 0.059]], "relaxed_in": "r²SCAN+rVV10", "before_relaxation": {"source": "a calculated one from the Open Quantum Materials Database", "space_group": "P3_2", "cell": {"a": 7.856, "c": 9.831}, "sites": [["N", "3a", 0.0121, 0.3872, 0], ["H", "3a", 0.0385, 0.5206, 0.042], ["H", "3a", 0.1235, 0.3003, 0.1648], ["H", "3a", 0.1259, 0.4122, 0.9342], ["H", "3a", 0.1482, 0.0441, 0.3894], ["H", "3a", 0.3501, 0.134, 0.5061], ["H", "3a", 0.4481, 0.112, 0.2722], ["Hg", "3a", 0.3337, 0.0136, 0.905], ["C", "3a", 0.2539, 0.0123, 0.4391], ["Cl", "3a", 0.0383, 0.7911, 0.1024], ["Cl", "3a", 0.2448, 0.7516, 0.7476], ["Cl", "3a", 0.5332, 0.2709, 0.0631]]}}, "notes_on_the_results": {"notes": ["DFT reaches this structure both by itself and after a learned potential has taken the relaxation's first steps. No distortion of lower symmetry was looked for, except any that an order of spins or orbitals brings, so the crystal may be unstable against one.", "Through its 5 Cl, Hg shares corners with 4 Hg (Hg–Cl–Hg 160 to 161°). That count leaves out N and C.", "The strongest bonds, judged by their lengths, form chains and separate CH₃NH₃ groups, and the shortest contact between those is H–Cl at 2.20 Å. Between atoms other than H it is Hg–Cl at 3.11 Å.", "The formation energy is relative to N₂ molecules, H₂ molecules, solid Hg, graphite and Cl₂ molecules.", "No moments survive from a start with parallel spins.", "The band gap is indirect, from M to Γ. The least direct gap lies at Γ."]}, "run_times": {"relaxation_and_ground_state": ["The learned potential PET-MAD, first guess at the structure, which DFT may not use (36 atoms): 18 s on 4 vCPUs (AMD EPYC).", "r²SCAN+rVV10 single point, 2 runs (36 atoms, 18 k-points, spin-polarised): 6 s each on 16 vCPUs (AMD EPYC).", "r²SCAN+rVV10 single point (36 atoms, 18 k-points): 8 s on 4 vCPUs (AMD EPYC).", "r²SCAN+rVV10 relaxation, 3 runs (36 atoms): from 8 s (81 k-points, 2 steps) to 15 s (18 k-points, 13 steps) on 16 vCPUs (AMD EPYC), summing to 32 s.", "r²SCAN+rVV10 single point with band energies, 2 runs (36 atoms, 18 k-points): 10 s (bands at 35 k-points) and 11 s (bands at 56 k-points) on 16 vCPUs (AMD EPYC).", "r²SCAN+rVV10+SOC single point with band energies (36 atoms, 18 k-points, bands at 10 k-points): 13 s on 16 vCPUs (AMD EPYC).", "Together these used 23 vCPU-minutes."]}}